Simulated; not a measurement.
{"property": "adsorption energy", "adsorbate": "CH4", "adsorbate_name": "methane", "adsorbate_formula": "CH4", "surface": "bare amorphous HfO₂", "series": ["Adsorption of the hydrides of C, N, O and F on bare amorphous HfO₂, changing the element", "Adsorption of CH4 on bare HfO₂, changing its form and face", "Adsorption of CH4 on amorphous HfO₂, changing how the surface is ended"], "definition": "The energy of the slab with one adsorbate, less those of the relaxed clean slab and the free adsorbate, so that a negative one means binding. It has no zero-point, thermal or spin–orbit term.", "method": "Plane-wave PAW DFT, with a dipole correction and Gaussian smearing of 0.01 eV, extrapolated to none. r²SCAN+rVV10 relaxed the slabs at a cutoff of 570 eV with the Γ point. rev-vdW-DF2, RPBE-D3, HSE06-D3 and ωB97M-V are self-consistent single points on those structures, at 510 eV (570 for ωB97M-V). D3 is the dftd3 library's, with zero damping for RPBE and Becke–Johnson damping for HSE06. The free adsorbate is in a box, at Γ. The DFT code's cutoffs are the middle of a smooth edge, and its single points have its search for lower electronic states. The slab's runs have no spin, and that with the adsorbate was tested for a magnetic state.", "slab": "The slab was cut from a glass that the learned potential PET-MAD-S 1.6 quenched from the melt, and that r²SCAN+rVV10 relaxed to zero stress. Its lower part is held, and carries three split water molecules. That potential placed the water, and annealed the slab, and r²SCAN+rVV10 then chose among several forms. Its cell has 59 O, 28 Hf and 6 H, and one adsorbate on one side, which is 0.84 per nm².", "search": "The learned potential PET-MAD with D3 proposed poses from 80 starts and 48 further moves. DFT took a few steps in 10 trials, and went on to relax 4. The search was for the whole molecule, and didn't look for its reactions, whose products may lie much lower. Starts were put in contact, so a barrier may lie between the gas and a structure here.", "known_errors": "Against 25 measured energies of small molecules on bare MgO, TiO₂ and ZnO, r²SCAN+rVV10 passed our check. It missed them by 0.12 eV on average (20% of their mean), always binding too strongly, and changes between like cases by 0.08 eV (23%). The other methods' errors in the energies were 9% in rev-vdW-DF2, 17% in RPBE-D3, 24% in HSE06-D3 and 19% in ωB97M-V. None of those faces was a glass, so this case counts as unchecked. In 76 adsorptions of molecules on silicon and, less often, its oxide and nitride, mostly weak ones, the mean differences from our values corrected to CCSD(T) were 8% (0.05 eV) for r²SCAN+rVV10, 10% for rev-vdW-DF2, 12% for ωB97M-V, 15% for RPBE-D3 and 17% for HSE06-D3. In 70 random cases, two searches that were at least as thorough as this one differed by over 0.05 eV in five (by up to 1.2 eV, or about 50%), and in a sixth only one of them found a minimum with the molecule whole. So a lower structure is missed in a few per cent or more. In 25 cases, 1.3 to 2 times the area moved the energy by 0.02 eV on average (1%), and 0.19 at most. In 27 cases on nine crystalline faces, a slab half as thick again moved it by 0.01 eV on average (1%) and 0.08 at most, but on rutile TiO₂(110) the thickness moved it by up to 0.3 eV (12%). ", "notes": ["This is one patch of 1.2 nm² of one glass, whose sites differ from each other and from other patches'."], "adsorption_energy_eV": {"r²SCAN+rVV10": -0.46, "rev-vdW-DF2": -0.35, "RPBE-D3": -0.27, "HSE06-D3": -0.44, "ωB97M-V": -0.47}, "agreement": "The 5 functionals agree on the sign. They span 0.20 eV, or 43% of r²SCAN+rVV10's value.", "in_r²SCAN+rVV10": {"geometry": {"about": "A bond here is a distance within 0.4 Å of the sum of two covalent radii, or 0.3 Å with H.", "binding": "Its C is bonded to 1 Hf of the surface.", "bonds_to_the_surface": {"adsorbate C (which had bonds to 4 H) to surface Hf (which had bonds to 5 O)": {"ang": [2.77], "bond_index_ICOBI": [0.14]}}, "height_of_its_lowest_C_over_the_outermost_O_ang": 0.69, "its_most_changed_bonds_free_and_adsorbed_ang": {"C–H": [[1.088, 1.1], [1.088, 1.098], [1.087, 1.085], [1.087, 1.088]]}, "largest_move_in_the_slab_but_for_H_ang": {"O": 0.12}, "shortest_distance_to_its_periodic_images_ang": 9.18}, "parts_of_the_energy_eV": {"straining_the_slab": 0.05, "straining_the_adsorbate": 0.04, "joining_the_two_in_those_shapes": -0.55}, "rVV10's_term_within_the_whole_eV": -0.16, "bader_charges_e": {"net_on_the_adsorbate's_atoms": 0.04, "at_its_closest_bonds_before_and_after": {"adsorbate C (which had bonds to 4 H)": [0.02, -0.04], "surface Hf (which had bonds to 5 O)": [2.67, 2.67]}}, "dipole_of_the_free_adsorbate_debye": 0.0, "shift_of_the_vacuum_level_on_adsorption_eV": -0.37, "vibrations": {"about": "Harmonic and unscaled. The slab is fixed. Modes against the surface are rough, and those under 100 cm⁻¹ aren't listed.", "free_per_cm": [3151, 3149, 3149, 3031, 1561, 1561, 1326, 1325, 1325], "adsorbed_per_cm": [3186, 3112, 3047, 2943, 1570, 1531, 1381, 1337, 1235, 434, 203, 175, 137, 105], "change_of_zero_point_energy_on_adsorption_eV": 0.05}, "other_relaxed_structures": [{"binding": "Its C is near enough to the surface's Hf for a long or partial bond.", "closest_bonds": ["adsorbate C (which had bonds to 4 H) to surface Hf (which had bonds to 6 O), 2.92 Å"], "energy_from_the_same_zero_eV": -0.35}], "structure": {"about": "In Å, from the slab's nearest atom, with z along the outward normal.", "cell_ang": [[11.045, 0.0, 0.0], [-0.301, 10.819, 0.0], [0.0, 0.0, 28.0]], "adsorbate": ["C 1.09 0.55 2.49", "H 1.78 0.11 3.21", "H 0.27 -0.17 2.39", "H 1.68 0.71 1.58", "H 0.69 1.51 2.82"], "nearest_atoms_of_the_slab": ["Hf 0.00 0.00 0.00", "O 1.36 -1.55 0.12", "O 1.11 3.81 1.35", "O 1.07 1.32 -1.06", "O -1.00 1.69 0.57", "O -1.12 -1.84 0.52", "O 4.23 -1.08 1.01", "Hf 0.33 3.37 -0.42", "Hf 3.07 -2.65 0.44", "O -1.49 0.00 -1.41"]}}, "orbital_levels_from_the_vacuum_eV": {"about": "A thin slab's edges differ from a thick crystal's, and may be those of either face. An empty level within 1.2 eV of the vacuum is left out.", "r²SCAN+rVV10": {"clean_slab_over_the_whole_zone": {"highest_filled": -7.07, "lowest_empty": -2.8}, "free_adsorbate": {"highest_filled": -9.78}, "with_the_adsorbate_on_the_mesh": {"highest_filled": -6.71, "lowest_empty": -2.35, "shares_of_those_on_the_adsorbate": [0.0, 0.01]}}, "HSE06": {"clean_slab_over_the_whole_zone": {"highest_filled": -7.76, "lowest_empty": -2.43}, "free_adsorbate": {"highest_filled": -10.58}, "with_the_adsorbate_on_the_mesh": {"highest_filled": -7.41, "lowest_empty": -1.96, "shares_of_those_on_the_adsorbate": [0.0, 0.01]}}}, "runs_below": "They are those on the slab with its adsorbate, and any that ran out of memory. The references' had like inputs, and are left out with their warnings. The first steps were stopped after six on purpose, which the DFT code can call a failure.", "run_times": ["search for poses with the learned potential PET-MAD-S 1.6.0 and D3 (98 atoms): 1,156 s on 16 vCPUs (Intel Xeon).", "r²SCAN+rVV10 first steps from several poses in the DFT code, 3 runs (98 atoms): 173 to 406 s each on 8 vCPUs (AMD EPYC).", "r²SCAN+rVV10 relaxation, 4 runs (98 atoms): 44 to 386 s each on 8 vCPUs (AMD EPYC, Intel Xeon).", "r²SCAN+rVV10 forces at displaced structures, for vibrations, in the DFT code (98 atoms): 3,164 s on 8 vCPUs (Intel Xeon).", "r²SCAN+rVV10 single point, 2 runs (98 atoms): 191 to 252 s each on 8 vCPUs (AMD EPYC).", "rev-vdW-DF2 and RPBE single points (98 atoms): 106 s on 8 vCPUs (Intel Xeon).", "HSE06 single point (98 atoms): 529 s on 8 vCPUs (AMD EPYC).", "ωB97M-V single point (98 atoms): 2,373 s on 8 vCPUs (AMD EPYC)."]}